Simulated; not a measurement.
{"formula": "Na2TlNp3Te6", "space_group": "C2/m", "property": "Mössbauer parameters", "of": {"nucleus": "237Np"}, "method": {"name": "r²SCAN+rVV10", "program": "dft", "known_error": "In our tests its isomer shifts missed 6 measured ones by 6 mm/s on average, of a range of 92."}, "notes": ["The parameters are for atoms at rest. They are calculated with harder PAW data than usual. Velocities are for the γ ray of 59.54 keV. The coupling is eQVzz, for the ground level's tabulated quadrupole moment Q of +3886 mb (Stone, IAEA, INDC(NDS)-0833, 2021). A site's number counts its element's sites in the structure's order.", "The isomer shift is against NpAl₂, from the density at the nucleus by a straight line that is fitted to the measured shifts of 6 sites. So few sites, of which only one is in a metal, make the known error itself unsure. The one of Np(VI) was missed by 16 mm/s when it was left out of the fit. We haven't compared this nucleus's calculated couplings with measured ones.", "Spin–orbit coupling is left out, which can move the gradients at and beside Tl, Np and Te. In our tests it moved some heavy elements' by next to nothing, and Bi's in Bi₂Se₃ by over half.", "The gradients are those of the magnetic state, whose order, uneven filling of the orbitals or slight distortion can give a site a gradient or an asymmetry that the structure's symmetry forbids.", "The remaining notes are on the crystal's structure and ground state.", "A partly filled 5f shell has several states in r²SCAN, and a calculation can end in one that is up to 0.1 eV per atom above the lowest, with another gap and another ranking of the magnetic orders.", "The ground state's moments on neptunium are the spins alone, without the orbital moments that spin–orbit coupling brings. The real moments on neptunium, and their order, may be quite different, or they may vanish.", "The ground state's band edges weren't searched for again with spin–orbit coupling, so its gap with that may be too wide. The ground state's two gaps alone don't show whether spin–orbit coupling has inverted the bands.", "With moments on an open 5f shell, the gap in r²SCAN+rVV10 was typically one to two thirds of HSE06's in our tests, both without spin–orbit coupling, which may narrow them.", "With spin–orbit coupling a gap in r²SCAN+rVV10 is usually too narrow, unless the bands are inverted, so it needn't be nearer the real one than the gap without.", "r²SCAN+rVV10 can choose the wrong magnetic order, or give one to a crystal that really has none."], "values": {"sites": {"Np1": {"isomer_shift_mm_per_s": 24, "quadrupole_coupling_mm_per_s": null}, "Np2": {"isomer_shift_mm_per_s": 25, "quadrupole_coupling_mm_per_s": null}}, "mean_isomer_shift_mm_per_s": 24}, "structure": {"cell": {"a": 20.158, "b": 4.531, "c": 9.272, "beta": 105.31}, "sites": [["Na", "4i", 0.3322, 0, 0.6663], ["Tl", "2a", 0, 0, 0], ["Np", "2c", 0, 0, 0.5], ["Np", "4i", 0.3339, 0, 0.1692], ["Te", "4i", 0.1638, 0, 0.5895], ["Te", "4i", 0.1718, 0, 0.075], ["Te", "4i", 0.4966, 0, 0.264]], "relaxed_in": "r²SCAN+rVV10", "starting_structure": "a calculated one from the Alexandria database"}, "ground_state": {"method": "r²SCAN+rVV10", "program": "dft", "energy_above_hull_meV_per_atom": 8, "magnetic_order": "antiferromagnetic"}, "notes_on_the_results": {"notes": ["At Np1 the calculation gives a quadrupole coupling eQVzz of +6.54 mm/s, from Vzz = +3.34 at 74° to its shortest bond (to Te) and η = 0.31, with Vzz in 10²¹ V/m².", "At Np2 the calculation gives a quadrupole coupling eQVzz of +5.67 mm/s, from Vzz = +2.90 at 74° to its shortest bond (to Te) and η = 0.38, with Vzz in 10²¹ V/m².", "No quadrupole coupling is given as a value, since the f shell may be partly filled, and this calculation can't be relied on for which of its orbitals are filled.", "No hyperfine field is given, since at Np it usually comes mostly from the 5f electrons' orbital moment, which needs spin–orbit coupling."]}, "run_times": {"this_property": ["r²SCAN+rVV10 single point with electric field gradients (24 atoms, 48 k-points, spin-polarised, 800 eV cutoff): 5.0 min on 32 vCPUs (Intel Xeon)."]}}